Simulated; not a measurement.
{"formula": "KNaCdTe2", "space_group": "I-4m2", "property": "spin–orbit splittings at the band edges", "method": {"name": "r²SCAN with spin–orbit coupling", "program": "dft", "known_error": "In our tests on 11 semiconductors with no atom heavier than tellurium, r²SCAN's split-off energies were typically 5% under the measured ones (in Carrier and Wei, arXiv:cond-mat/0403409), while its gaps are usually too narrow, and its spin splittings have had only one test against measurement (Sakano et al., arXiv:1205.3005)."}, "notes": ["The bands, and so the gap, were made self-consistent with spin–orbit coupling, with no atom moved.", "Coordinates of k are in the reciprocal axes of the conventional cell.", "The remaining notes are on the crystal's structure and ground state.", "The gap in r²SCAN+rVV10 is typically 20 to 30% too narrow, by our tests.", "With spin–orbit coupling a gap in r²SCAN+rVV10 is usually too narrow, so it needn't be nearer the real one than the gap without."], "caution": "The crystal's structure or ground state is in some doubt; see the notes after the results.", "structure": {"cell": {"a": 4.661, "c": 15.194}, "sites": [["K", "2a", 0, 0, 0], ["Na", "2c", 0, 0.5, 0.25], ["Cd", "2d", 0, 0.5, 0.75], ["Te", "4e", 0, 0, 0.368]], "relaxed_in": "r²SCAN+rVV10", "starting_structure": "a calculated one from the Alexandria database"}, "values": {"r²SCAN_gap_without_the_coupling_eV": 1.51, "r²SCAN_gap_with_the_coupling_eV": 1.36, "valence_top_at": "near k = (0.03, 0.03, 0)", "conduction_bottom_at": "Γ", "valence_spin_splitting_meV": 18, "valence_spin_splitting_coefficient_α_eV_Å": 0.16, "conduction_spin_splitting_meV": 0, "conduction_spin_splitting_coefficient_α_eV_Å": 0.23}, "ground_state": {"method": "r²SCAN+rVV10", "program": "dft", "energy_above_hull_meV_per_atom": 46, "magnetic_order": "none"}, "notes_on_the_results": {"notes": ["Without the coupling, neither edge is a threefold level that lies clear of the other bands, so no split-off energy is given.", "Spins at the valence edge: the band's two branches lie 18 meV apart. The edge lies 0.053 Å⁻¹ from Γ, where time reversal makes them meet, and 2.6 meV higher than the band there. Near Γ they part by 2αk, with a linear coefficient α of 0.16 eV Å across [0 0 1] and next to nothing along it. The spins turn the opposite way to k as k goes round the point, in Dresselhaus's pattern. Their component along any one axis makes up at most 50% of their squared length, with each direction of k weighted by its splitting squared. Rashba's pattern makes up 0% of the spins' squared length, with the same weights.", "Spins at the conduction edge: the band's two branches lie within 1 meV of each other. Near Γ they part by 2αk, with a linear coefficient α of 0.23 eV Å across [0 0 1] and next to nothing along it. The spins turn the opposite way to k as k goes round the point, in Dresselhaus's pattern. Their component along any one axis makes up at most 50% of their squared length, with each direction of k weighted by its splitting squared. Rashba's pattern makes up 0% of the spins' squared length, with the same weights.", "The remaining notes are on the crystal's structure and ground state.", "The crystal lies 46 meV per atom above another structure of this formula, one from our own calculations in space group P2/m."]}, "run_times": {"this_property": ["r²SCAN single point, 2 runs (5 atoms): 9 s (75 k-points) and 14 s (243 k-points) on 4 vCPUs (Intel Xeon).", "r²SCAN single point with band energies, 2 runs (5 atoms, 75 k-points): 10 s (bands at 10 k-points) and 16 s (bands at 55 k-points) on 4 vCPUs (Intel Xeon).", "r²SCAN+SOC single point with band energies (5 atoms, 75 k-points, with a search for the band edges over many further k-points): 15 s on 16 vCPUs (Intel Xeon).", "Together these used 7.3 vCPU-minutes."]}}